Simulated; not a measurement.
{"formula": "Cu2CdSnSe2S2", "space_group": "Fmm2", "property": "Seebeck coefficient against doping and temperature", "of": {"carriers": "holes"}, "method": {"name": "Boltzmann equation at a constant relaxation time, on HSE06's bands with spin–orbit coupling", "program": "The DFT code and BoltzTraP2 26.3.1", "known_error": "In our tests on 16 doped crystals with gaps under 1 eV in r²SCAN, it missed 66 measured coefficients by 20 μV/K in the median, and nine in ten by under 70. Our tests had bands that were fitted to HSE06's levels at fewer k-points."}, "notes": ["Each mass is that of one parabolic band with as many holes and the same conductivity or Seebeck coefficient. Those are of the holes alone, and count the undoped crystal's own among them.", "The values without an axis are for grains of all orientations side by side.", "While one sign of carrier conducts, the coefficient depends on how the relaxation time changes with energy, and not on its length. The second set of values has scattering in proportion to the density of states, which in doped crystals missed measurements by more, nearly always falling short, and sometimes had the wrong sign.", "Doping only moves the Fermi level in the static crystal's bands, which is crude at 10²¹ per cm³. Phonon drag and polarons are left out, and whether the crystal can be so doped or so heated isn't calculated.", "The remaining notes are on the crystal's structure and ground state.", "r²SCAN puts Cu's and Ag's filled d levels too high, so such a compound's gap is typically 0.6 to 1.1 eV too narrow, and can close."], "caution": "Some of these results are doubtful; see the notes after them.", "structure": {"cell": {"a": 8.08, "b": 8.071, "c": 11.194}, "sites": [["Cu", "8b", 0.25, 0.25, 0], ["Cd", "4a", 0, 0, 0.2282], ["Sn", "4a", 0, 0, 0.7345], ["Se", "8d", 0.2464, 0, 0.8776], ["S", "8c", 0, 0.2393, 0.5976]], "relaxed_in": "r²SCAN", "starting_structure": "a calculated one from the Open Quantum Materials Database"}, "values": {"net_doping_per_cm3": [1e+18, 1e+19, 1e+20, 1e+21], "seebeck_coefficient_microvolt_per_K": {"300 K": [499, 309, 156, 62], "600 K": [641, 444, 260, 114], "900 K": [506, 514, 324, 154]}, "seebeck_coefficient_with_scattering_by_density_of_states_microvolt_per_K": {"300 K": [389, 203, 77, 32], "600 K": [518, 332, 161, 59], "900 K": [-433, 337, 224, 84]}, "seebeck_coefficient_by_axis_microvolt_per_K": {"a": {"300 K": [523, 332, 178, 71], "600 K": [672, 476, 288, 126], "900 K": [472, 540, 348, 168]}, "b": {"300 K": [488, 298, 148, 59], "600 K": [629, 433, 250, 111], "900 K": [553, 507, 317, 152]}, "c": {"300 K": [503, 313, 157, 58], "600 K": [637, 441, 254, 106], "900 K": [469, 505, 314, 143]}}, "conductivity_over_relaxation_time_1e18_per_ohm_m_s": {"300 K": [0.035, 0.35, 3.2, 30], "600 K": [0.032, 0.32, 3.1, 30], "900 K": [0.037, 0.3, 3.0, 28]}, "conductivity_over_relaxation_time_by_axis_1e18_per_ohm_m_s": {"a": {"300 K": [0.018, 0.18, 1.8, 24], "600 K": [0.02, 0.2, 2.1, 24], "900 K": [0.028, 0.22, 2.2, 24]}, "b": {"300 K": [0.054, 0.53, 4.6, 39], "600 K": [0.045, 0.44, 4.3, 38], "900 K": [0.047, 0.4, 3.9, 36]}, "c": {"300 K": [0.034, 0.34, 3.2, 28], "600 K": [0.031, 0.31, 3.0, 27], "900 K": [0.035, 0.28, 2.8, 25]}}, "undoped_seebeck_coefficient_microvolt_per_K": {"600 K": -490, "900 K": -310}, "undoped_seebeck_coefficient_with_scattering_by_density_of_states_microvolt_per_K": {"600 K": -691, "900 K": -452}, "undoped_seebeck_coefficient_by_axis_microvolt_per_K": {"a": {"600 K": -572, "900 K": -355}, "b": {"600 K": -384, "900 K": -240}, "c": {"600 K": -519, "900 K": -338}}, "undoped_conductivity_over_relaxation_time_1e18_per_ohm_m_s": {"600 K": 0.0013, "900 K": 0.036}, "undoped_conductivity_over_relaxation_time_by_axis_1e18_per_ohm_m_s": {"a": {"600 K": 0.0012, "900 K": 0.033}, "b": {"600 K": 0.0013, "900 K": 0.036}, "c": {"600 K": 0.0014, "900 K": 0.038}}, "undoped_carriers_of_each_sign_per_cm3": {"600 K": 5900000000000000.0, "900 K": 1.9e+17}, "fermi_level_below_the_valence_band_top_eV": {"300 K": [-0.07, -0.01, 0.07, 0.24], "600 K": [-0.23, -0.11, 0.03, 0.22], "900 K": [-0.41, -0.23, -0.04, 0.19]}, "conductivity_mass_in_electron_masses": {"300 K": [0.8, 0.81, 0.87, 0.92], "600 K": [0.88, 0.88, 0.9, 0.95], "900 K": [0.93, 0.94, 0.94, 1.0]}, "seebeck_mass_in_electron_masses": {"300 K": [1.0, 1.1, 1.4, 2.1], "600 K": [1.6, 1.6, 1.7, 2.1], "900 K": [1.9, 1.9, 1.9, 2.1]}, "highest_power_factor_over_relaxation_time_1e10_W_per_m_K2_s": {"300 K": 12, "600 K": 38, "900 K": 67}, "doping_at_that_power_factor_per_cm3": {"300 K": 8e+20, "600 K": 1e+21, "900 K": 1e+21}, "seebeck_coefficient_at_that_power_factor_microvolt_per_K": {"300 K": 71, "600 K": 114, "900 K": 154}, "with_a_coefficient_of_at_least_100_microvolt_per_K": {"highest_power_factor_over_relaxation_time_1e10_W_per_m_K2_s": {"300 K": 11}, "doping_at_that_power_factor_per_cm3": {"300 K": 3e+20}, "seebeck_coefficient_at_that_power_factor_microvolt_per_K": {"300 K": 100}}, "gap_of_these_bands_eV": 0.82}, "ground_state": {"method": "r²SCAN", "program": "dft", "energy_above_hull_meV_per_atom": 20, "magnetic_order": "none"}, "notes_on_the_results": {"notes": ["HSE06's levels were calculated at every k-point. A rough fit to them, from r²SCAN's bands, served only to choose the first of those k-points.", "The bands have a gap of 0.82 eV, against a gap of 0.18 eV in r²SCAN with spin–orbit coupling. HSE06 was made self-consistent on a thin k-mesh, which can widen a narrow gap by about 0.05 eV.", "Within 0.3 eV of their top, the valence bands have maxima at Γ (one valley) and at Γ (one valley, 0.16 eV lower).", "The sums count the calculated bands' states within 1.2 eV of the band edges, with BoltzTraP2's limit on the Fermi function's argument (fd._FD_XMAX) set to 60. For the second set, our script finds the mean squared velocity at each energy in bins of 0.005 meV, on up to eight randomly shifted k-meshes.", "BoltzTraP2 interpolated the bands from 241 k-points that symmetry leaves distinct, and misses further points near the edges by about 1 meV. As a check, the sums were repeated with those further points in the interpolation, with other random shifts. That changes the given tables of Seebeck coefficients and conductivities by 1% or less, with a coefficient's size taken as at least 86 μV/K and at most 500.", "The undoped crystal's own electrons and holes change the coefficient by 10 μV/K or more up to 10¹⁸ per cm³ at 900 K, and the second set's often at heavier doping and lower temperature too. Those values hang on the gap, and on giving electrons and holes the same relaxation time.", "The undoped values hang on the gap, and the coefficient above all on the assumption that electrons and holes have the same relaxation time. At 600 K they hold only for a perfect crystal, since a real one's defects can outnumber so few carriers. At 300 K so few carriers cross the gap that they aren't given.", "The highest power factor is sought among the dopings of 10¹⁷ to 10²¹ per cm³ that give the coefficient the carriers' own sign, and leave the Fermi level within 0.5 eV of the gap. At 600 and 900 K it is still rising at one of those limits. At 300 K its coefficient is under 100 μV/K in size, so the carriers' own conduction of heat would leave a poor thermoelectric."]}, "run_times": {"this_property": ["r²SCAN+SOC single point with band energies, 6 runs (8 atoms, 5×5×5 k-mesh): from 16 s (bands at 8 k-points) to 48 s (bands at 96 k-points) on 16 vCPUs (AMD EPYC), summing to 3.1 min.", "Gaussian-process model of a hybrid's correction to the bands, 4 runs: 1 to 2 s each on 4 vCPUs (AMD EPYC), summing to 6 s.", "HSE06+SOC single point with band energies, 6 runs (8 atoms, 3×3×3 k-mesh, light settings): from 2.6 min (bands at 12 k-points) to 35 min (bands at 126 k-points) on 16 vCPUs, summing to 75 min.", "BoltzTraP2, band interpolation and Boltzmann transport, 2 runs (8 atoms, 10 bands): 28 s (269 irreducible k-points) and 32 s (241 irreducible k-points) on 4 vCPUs (AMD EPYC).", "BoltzTraP2, band interpolation and search for valleys (8 atoms, 10 bands, 241 irreducible k-points): 16 s on 4 vCPUs (AMD EPYC).", "Together these used 21 vCPU-hours."]}}